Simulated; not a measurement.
{"formula": "GaPTeS3", "space_group": "P1", "property": "effective masses", "method": {"name": "r²SCAN+rVV10 without spin–orbit coupling or phonons, as the bare bands' conductivity masses, averaged over each edge's carriers at 300 K", "program": "The DFT code and BoltzTraP2 26.3.1", "known_error": "In our tests against HSE06 with spin–orbit coupling, r²SCAN's mean masses were 8% off for the electrons of 12 semiconductors and 13% off for the holes of nine, which were mostly too light."}, "notes": ["A carrier's mass is the harmonic mean over directions.", "The distance to the next band is the least at one k-point, among the states within 0.1 eV of the edge.", "Coordinates of k are in the reciprocal axes of the conventional cell.", "The remaining notes are on the crystal's structure and ground state.", "The gap in r²SCAN+rVV10 is typically 20 to 30% too narrow, by our tests."], "structure": {"cell": {"a": 5.595, "b": 5.894, "c": 5.936, "alpha": 115.59, "beta": 117.56, "gamma": 90.86}, "sites": [["Ga", "1a", 0, 0, 0], ["P", "1a", 0.2647, 0.7768, 0.5118], ["Te", "1a", 0.8523, 0.4099, 0.2385], ["S", "1a", 0.1552, 0.091, 0.7406], ["S", "1a", 0.3665, 0.8762, 0.2682], ["S", "1a", 0.5955, 0.6699, 0.7508]], "relaxed_in": "r²SCAN+rVV10", "starting_structure": "a calculated one from the Open Quantum Materials Database"}, "values": {"electron_mass_mₑ": 0.75, "electron_masses_by_direction_mₑ": {"at 14° from [111]": 0.51, "at 18° from a": 0.77, "at 11° from [1−11]": 1.3}, "electron_density_of_states_mass_mₑ": 0.8, "effective_density_of_conduction_states_at_300_K_per_cm3": 1.8e+19, "conduction_bottom_at": "zone-boundary point k = (0, 0, 0.5)", "distance_to_the_next_conduction_band_eV": 0.91, "hole_mass_mₑ": 0.83, "hole_masses_by_direction_mₑ": {"at 14° from [1−11]": 0.47, "at 8° from [1−1−1]": 1.1, "at 8° from [111]": 1.8}, "hole_density_of_states_mass_mₑ": 0.88, "effective_density_of_valence_states_at_300_K_per_cm3": 2.1e+19, "valence_top_at": "zone-boundary point k = (0.5, −0.5, 0)", "distance_to_the_next_valence_band_eV": 0.84}, "ground_state": {"method": "r²SCAN+rVV10", "program": "dft", "energy_above_hull_meV_per_atom": 74, "magnetic_order": "none"}, "run_times": {"this_property": ["r²SCAN+rVV10 single point with band energies, 5 runs (6 atoms, 4×4×4 k-mesh): from 7 s (bands at 197 k-points) to 9 s (bands at 320 k-points) on 16 vCPUs (AMD EPYC), summing to 42 s.", "BoltzTraP2, band interpolation and Boltzmann transport (6 atoms, 2 bands, 699 irreducible k-points): 10 s on 4 vCPUs (AMD EPYC).", "Together these used 12 vCPU-minutes."]}}